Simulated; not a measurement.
{"formula": "Na6GaP3", "space_group": "P-1", "property": "elastic stiffness", "method": {"name": "r²SCAN, from the stresses under strains of about 1% with the atoms relaxed, at 0 K", "program": "dft", "known_error": "In our tests of r²SCAN on semiconductors and insulators without moments, the bulk modulus was typically 6% from the measured one (167 crystals), and the shear modulus 4%, mostly too high (57)."}, "notes": ["The constants are the independent ones, in Voigt's notation, with x along a and y in the plane of a and b.", "The first three moduli are a polycrystal's, as Hill's means of Reuss's and Voigt's bounds, and they give the sound speeds and the Debye temperature. The hydrostatic bulk modulus is a single crystal's, in the limit of zero pressure. The minimum conductivity is Cahill's estimate of what vibrations alone would carry in the same solid fully disordered, at high temperature, and isn't the crystal's.", "An elastically stable crystal can still have unstable vibrations.", "The remaining notes are on the crystal's structure and ground state.", "The gap in r²SCAN is typically 20 to 30% too narrow, by our tests."], "values": {"bulk_modulus_GPa": 28.4, "shear_modulus_GPa": 19.8, "young_modulus_GPa": 48.3, "poisson_ratio": 0.22, "elastically_stable": true, "elastic_constants_GPa": {"C11": 57.6, "C12": 19.0, "C13": 10.6, "C22": 65.5, "C23": 11.9, "C33": 52.2, "C44": 18.4, "C55": 16.2, "C66": 22.6, "C14": -0.5, "C15": 4.7, "C16": 0.2, "C24": 0.5, "C25": -3.5, "C26": -0.8, "C34": 0.0, "C35": 0.0, "C36": -0.1, "C45": 0.2, "C46": -2.6, "C56": 0.0}, "density_g_per_cm3": 2.21, "hydrostatic_bulk_modulus_GPa": 28.1, "bulk_modulus_bounds_GPa": [28.1, 28.7], "shear_modulus_bounds_GPa": [19.3, 20.4], "universal_anisotropy_index": 0.3, "bulk_over_shear_modulus": 1.43, "young_moduli_along_x_y_z_GPa": [49.1, 56.3, 49.1], "linear_compressibilities_along_x_y_z_per_TPa": [11.8, 9.11, 14.7], "longitudinal_sound_speed_km_per_s": 4.98, "transverse_sound_speed_km_per_s": 3.0, "mean_sound_speed_km_per_s": 3.31, "debye_temperature_K": 349, "minimum_lattice_thermal_conductivity_W_per_m_K": 0.76}, "structure": {"cell": {"a": 7.894, "b": 7.956, "c": 16.793, "alpha": 94.3, "beta": 94.99, "gamma": 119.66}, "sites": [["Na", "2i", 0.0228, 0.3284, 0.0675], ["Na", "2i", 0.0432, 0.728, 0.3033], ["Na", "2i", 0.1031, 0.0809, 0.1963], ["Na", "2i", 0.1646, 0.4758, 0.4316], ["Na", "2i", 0.2102, 0.9281, 0.6975], ["Na", "2i", 0.2318, 0.2312, 0.5571], ["Na", "2i", 0.2449, 0.8724, 0.5013], ["Na", "2i", 0.2882, 0.6583, 0.8025], ["Na", "2i", 0.3103, 0.0191, 0.0582], ["Na", "2i", 0.3629, 0.7457, 0.1951], ["Na", "2i", 0.3715, 0.6261, 0.9991], ["Na", "2i", 0.4482, 0.4716, 0.3058], ["Ga", "2i", 0.29, 0.2916, 0.8742], ["Ga", "2i", 0.4529, 0.1238, 0.3745], ["P", "2i", 0.0113, 0.3178, 0.8815], ["P", "2i", 0.1544, 0.1142, 0.3798], ["P", "2i", 0.2405, 0.5944, 0.6182], ["P", "2i", 0.303, 0.0068, 0.8817], ["P", "2i", 0.4143, 0.4189, 0.1307], ["P", "2i", 0.4455, 0.8257, 0.371]], "relaxed_in": "r²SCAN", "starting_structure": "a calculated one from the Open Quantum Materials Database"}, "ground_state": {"method": "r²SCAN", "program": "dft", "energy_above_hull_meV_per_atom": 0, "magnetic_order": "none"}, "run_times": {"this_property": ["r²SCAN relaxation in a fixed cell for the elastic constants, 13 runs (40 atoms, 24 k-points): from 18 s to 56 s (both of those: 3 steps) on 16 vCPUs, summing to 5.5 min."]}}